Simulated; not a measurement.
{"series": "GaN with 3n Be on cation sites and n anion vacancies, in a cell of 48 formula units, stress-free", "what_changes": "the number n", "about": "These values are gathered from the members' own records, and the series may have further members that aren't given here. A pair of members is compared in the methods that have both. The methods disagree on it if two put it in opposite orders, each by more than any stated margin, and it's otherwise too close to tell if one is within that margin. Signs are counted likewise. A percentage is null where the mean size is within the margin. Agreement between methods doesn't show that they're right.", "quantities": [{"quantity": "the rock salt phase's energy over the wurtzite phase's, in meV per formula unit", "methods_and_checks": ["DFT, from structures that the learned potential PET-MAD proposed. Each semilocal functional has its own relaxations, and any other method is a single point on those of r²SCAN+rVV10. Rock salt's cations are always quasi-random. The nearest checks against measurements follow, for r²SCAN+rVV10. The dopant's share past which rock salt is lower than wurtzite, against where it first appears in films: 33% off on 4 values (mark 25%). This missed our marks. It's 49% against 35 to 40% in AlScN, 37% against 58% in ZnMgO, and 19% against 30% in AlCrN."], "members": [{"member": "n = 0 (Ga48N48)", "r²SCAN+rVV10": 891.3, "r²SCAN": 947.1, "PBEsol": 860.5, "LDA": 880.6, "HSE06": 955.1, "RPA@r²SCAN": 882.7}, {"member": "n = 1 (Ga45Be3N47)", "r²SCAN+rVV10": 822.7, "r²SCAN": 871.4, "PBEsol": 787.5, "LDA": 805.8, "HSE06": 878.7}, {"member": "n = 2 (Ga42Be6N46)", "note": "Its own record lists a doubt. In r²SCAN, the rock salt phase distorted past our own limit of 0.40 Å rms. In PBEsol, the rock salt phase distorted past our own limit of 0.40 Å rms.", "r²SCAN+rVV10": 797.9, "LDA": 773.2, "HSE06": 849.3}, {"member": "n = 3 (Ga39Be9N45)", "note": "No value, as the rock salt phase distorted past our own limit of 0.40 Å rms."}], "agreement": {"margin": 2.0, "all methods": {"on_each_member's_sign": {"agree": 3, "disagree": 0}, "on_each_pair's_order": {"agree": 3, "disagree": 0}}, "LDA against r²SCAN+rVV10": {"on_each_member's_sign": {"agree": 3, "disagree": 0}, "on_each_pair's_order": {"agree": 3, "disagree": 0}, "mean_difference": -17.4, "mean_absolute_difference_as_percent_of_the_mean_size": 2.1, "mean_absolute_difference_in_changes_between_members_as_percent_of_their_mean_size": 15.0}, "HSE06 against r²SCAN+rVV10": {"on_each_member's_sign": {"agree": 3, "disagree": 0}, "on_each_pair's_order": {"agree": 3, "disagree": 0}, "mean_difference": 57.1, "mean_absolute_difference_as_percent_of_the_mean_size": 6.8, "mean_absolute_difference_in_changes_between_members_as_percent_of_their_mean_size": 13.3}, "r²SCAN against r²SCAN+rVV10": {"on_each_member's_sign": {"agree": 2, "disagree": 0}, "on_each_pair's_order": {"agree": 1, "disagree": 0}, "mean_difference": 52.2, "mean_absolute_difference_as_percent_of_the_mean_size": 6.1, "mean_absolute_difference_in_changes_between_members_as_percent_of_their_mean_size": 10.3}, "PBEsol against r²SCAN+rVV10": {"on_each_member's_sign": {"agree": 2, "disagree": 0}, "on_each_pair's_order": {"agree": 1, "disagree": 0}, "mean_difference": -33.0, "mean_absolute_difference_as_percent_of_the_mean_size": 3.9, "mean_absolute_difference_in_changes_between_members_as_percent_of_their_mean_size": 6.4}}}, {"quantity": "the wurtzite phase's gap, in eV", "methods_and_checks": ["DFT, from structures that the learned potential PET-MAD proposed. Each semilocal functional has its own relaxations, and any other method is a single point on those of r²SCAN+rVV10. The gap counts a defect's level. The nearest checks against measurements follow. The HSE06 gap, against AlScN, AlBN, AlYN and ZnMgO films: 12% off on 13 values (mark 10%); the changes are 39% off; 7 of 8 go the right way. This missed our marks."], "members": [{"member": "n = 0 (Ga48N48)", "r²SCAN+rVV10": 2.37, "r²SCAN": 2.36, "PBEsol": 1.89, "LDA": 2.13, "HSE06": 3.26, "G₀W₀@r²SCAN": 3.6}, {"member": "n = 1 (Ga45Be3N47)", "r²SCAN+rVV10": 1.32, "r²SCAN": 1.42, "PBEsol": 1.1, "LDA": 1.08, "HSE06": 2.11}, {"member": "n = 2 (Ga42Be6N46)", "r²SCAN+rVV10": 1.46, "r²SCAN": 1.56, "PBEsol": 1.22, "LDA": 1.23, "HSE06": 2.32}, {"member": "n = 3 (Ga39Be9N45)", "r²SCAN+rVV10": 1.47, "r²SCAN": 1.57, "PBEsol": 1.23, "LDA": 1.24, "HSE06": 2.33}], "agreement": {"margin": 0.03, "all methods": {"on_each_member's_sign": {"agree": 4, "disagree": 0}, "on_each_pair's_order": {"agree": 5, "disagree": 0, "too_close_to_tell": 1}}, "r²SCAN against r²SCAN+rVV10": {"on_each_member's_sign": {"agree": 4, "disagree": 0}, "on_each_pair's_order": {"agree": 5, "disagree": 0, "too_close_to_tell": 1}, "mean_difference": 0.0725, "mean_absolute_difference_as_percent_of_the_mean_size": 4.7, "mean_absolute_difference_in_changes_between_members_as_percent_of_their_mean_size": 10.4}, "PBEsol against r²SCAN+rVV10": {"on_each_member's_sign": {"agree": 4, "disagree": 0}, "on_each_pair's_order": {"agree": 5, "disagree": 0, "too_close_to_tell": 1}, "mean_difference": -0.295, "mean_absolute_difference_as_percent_of_the_mean_size": 17.8, "mean_absolute_difference_in_changes_between_members_as_percent_of_their_mean_size": 24.7}, "LDA against r²SCAN+rVV10": {"on_each_member's_sign": {"agree": 4, "disagree": 0}, "on_each_pair's_order": {"agree": 5, "disagree": 0, "too_close_to_tell": 1}, "mean_difference": -0.235, "mean_absolute_difference_as_percent_of_the_mean_size": 14.2, "mean_absolute_difference_in_changes_between_members_as_percent_of_their_mean_size": 1.3}, "HSE06 against r²SCAN+rVV10": {"on_each_member's_sign": {"agree": 4, "disagree": 0}, "on_each_pair's_order": {"agree": 5, "disagree": 0, "too_close_to_tell": 1}, "mean_difference": 0.85, "mean_absolute_difference_as_percent_of_the_mean_size": 51.4, "mean_absolute_difference_in_changes_between_members_as_percent_of_their_mean_size": 9.5}}}, {"quantity": "the barrier to uniform reversal by the layered hexagonal structure, in meV per formula unit", "methods_and_checks": ["DFT, from structures that the learned potential PET-MAD proposed. Each semilocal functional has its own relaxations, and any other method is a single point on those of r²SCAN+rVV10. A barrier is its top over the starting state, so it leaves out the larger climb from any lower structure on the way. Barriers have no measured values. The nearest checks against measurements follow, for r²SCAN+rVV10. The steepest slope of a uniform reversal's energy against its polarisation, in stress-free cells, against alloy films' coercive fields: 4.0 times as large on 9 values (mark 50%). This missed our marks. In clamped AlScN it's 6 times. Films switch by nuclei and moving walls. That slope's relative changes, against those of coercive fields: the changes are 39% off; 12 of 14 go the right way. This met our marks."], "members": [{"member": "n = 0 (Ga48N48)", "r²SCAN+rVV10": 490.2, "r²SCAN": 495.4, "PBEsol": 468.1, "LDA": 487.0, "HSE06": 489.7, "RPA@r²SCAN": 488.3}, {"member": "n = 1 (Ga45Be3N47)", "r²SCAN+rVV10": 446.6, "r²SCAN": 452.9, "PBEsol": 425.7, "LDA": 442.5, "HSE06": 450.3}, {"member": "n = 2 (Ga42Be6N46)", "r²SCAN+rVV10": 448.3, "r²SCAN": 452.8, "PBEsol": 428.0, "LDA": 444.4, "HSE06": 450.4}, {"member": "n = 3 (Ga39Be9N45)", "r²SCAN+rVV10": 406.8, "r²SCAN": 414.5, "PBEsol": 386.6, "LDA": 400.1, "HSE06": 414.0}], "agreement": {"margin": 2.0, "all methods": {"on_each_member's_sign": {"agree": 4, "disagree": 0}, "on_each_pair's_order": {"agree": 5, "disagree": 0, "too_close_to_tell": 1}}, "r²SCAN against r²SCAN+rVV10": {"on_each_member's_sign": {"agree": 4, "disagree": 0}, "on_each_pair's_order": {"agree": 5, "disagree": 0, "too_close_to_tell": 1}, "mean_difference": 5.92, "mean_absolute_difference_as_percent_of_the_mean_size": 1.3, "mean_absolute_difference_in_changes_between_members_as_percent_of_their_mean_size": 4.2}, "PBEsol against r²SCAN+rVV10": {"on_each_member's_sign": {"agree": 4, "disagree": 0}, "on_each_pair's_order": {"agree": 5, "disagree": 0, "too_close_to_tell": 1}, "mean_difference": -20.9, "mean_absolute_difference_as_percent_of_the_mean_size": 4.7, "mean_absolute_difference_in_changes_between_members_as_percent_of_their_mean_size": 2.5}, "LDA against r²SCAN+rVV10": {"on_each_member's_sign": {"agree": 4, "disagree": 0}, "on_each_pair's_order": {"agree": 5, "disagree": 0, "too_close_to_tell": 1}, "mean_difference": -4.48, "mean_absolute_difference_as_percent_of_the_mean_size": 1.0, "mean_absolute_difference_in_changes_between_members_as_percent_of_their_mean_size": 4.2}, "HSE06 against r²SCAN+rVV10": {"on_each_member's_sign": {"agree": 4, "disagree": 0}, "on_each_pair's_order": {"agree": 5, "disagree": 0, "too_close_to_tell": 1}, "mean_difference": 3.12, "mean_absolute_difference_as_percent_of_the_mean_size": 0.8, "mean_absolute_difference_in_changes_between_members_as_percent_of_their_mean_size": 9.8}}}, {"quantity": "the barrier on the lowest free path found, in meV per formula unit", "methods_and_checks": ["DFT, from structures that the learned potential PET-MAD proposed. Each semilocal functional has its own relaxations, and any other method is a single point on those of r²SCAN+rVV10. A barrier is its top over the starting state, so it leaves out the larger climb from any lower structure on the way. On a free path the rows of atoms needn't reverse in step, so its barrier depends on the cell's size. The main method is r²SCAN+rVV10. The other methods have only the saddle that is highest in the main one. Barriers have no measured values. The nearest checks against measurements follow, for r²SCAN+rVV10. The steepest slope of a uniform reversal's energy against its polarisation, in stress-free cells, against alloy films' coercive fields: 4.0 times as large on 9 values (mark 50%). This missed our marks. In clamped AlScN it's 6 times. Films switch by nuclei and moving walls. That slope's relative changes, against those of coercive fields: the changes are 39% off; 12 of 14 go the right way. This met our marks."], "members": [{"member": "n = 0 (Ga48N48)", "r²SCAN+rVV10": 126.2, "r²SCAN": 120.0, "PBEsol": 118.5, "LDA": 126.6, "HSE06": 116.4}, {"member": "n = 1 (Ga45Be3N47)", "r²SCAN+rVV10": 112.4, "r²SCAN": 106.9, "PBEsol": 106.1, "LDA": 113.4, "HSE06": 104.0}, {"member": "n = 2 (Ga42Be6N46)", "r²SCAN+rVV10": 98.6, "r²SCAN": 93.8, "PBEsol": 93.5, "LDA": 99.8, "HSE06": 91.1}, {"member": "n = 3 (Ga39Be9N45)", "r²SCAN+rVV10": 100.3, "r²SCAN": 95.7, "PBEsol": 95.8, "LDA": 102.0, "HSE06": 93.8}], "agreement": {"margin": 2.0, "all methods": {"on_each_member's_sign": {"agree": 4, "disagree": 0}, "on_each_pair's_order": {"agree": 5, "disagree": 0, "too_close_to_tell": 1}}, "r²SCAN against r²SCAN+rVV10": {"on_each_member's_sign": {"agree": 4, "disagree": 0}, "on_each_pair's_order": {"agree": 5, "disagree": 0, "too_close_to_tell": 1}, "mean_difference": -5.27, "mean_absolute_difference_as_percent_of_the_mean_size": 4.8, "mean_absolute_difference_in_changes_between_members_as_percent_of_their_mean_size": 5.8}, "PBEsol against r²SCAN+rVV10": {"on_each_member's_sign": {"agree": 4, "disagree": 0}, "on_each_pair's_order": {"agree": 5, "disagree": 0, "too_close_to_tell": 1}, "mean_difference": -5.9, "mean_absolute_difference_as_percent_of_the_mean_size": 5.4, "mean_absolute_difference_in_changes_between_members_as_percent_of_their_mean_size": 11.4}, "LDA against r²SCAN+rVV10": {"on_each_member's_sign": {"agree": 4, "disagree": 0}, "on_each_pair's_order": {"agree": 5, "disagree": 0, "too_close_to_tell": 1}, "mean_difference": 1.07, "mean_absolute_difference_as_percent_of_the_mean_size": 1.0, "mean_absolute_difference_in_changes_between_members_as_percent_of_their_mean_size": 4.3}, "HSE06 against r²SCAN+rVV10": {"on_each_member's_sign": {"agree": 4, "disagree": 0}, "on_each_pair's_order": {"agree": 5, "disagree": 0, "too_close_to_tell": 1}, "mean_difference": -8.05, "mean_absolute_difference_as_percent_of_the_mean_size": 7.4, "mean_absolute_difference_in_changes_between_members_as_percent_of_their_mean_size": 11.4}}}, {"quantity": "the polarisation that reverses by the layered hexagonal structure, in μC/cm²", "methods_and_checks": ["DFT, from structures that the learned potential PET-MAD proposed. Each semilocal functional has its own relaxations, and any other method is a single point on those of r²SCAN+rVV10. The nearest checks against measurements follow, for r²SCAN+rVV10. The polarisation, against the remanent one of AlScN, AlBN, AlYN, AlGdN, GaScN and ZnMgO films: 7% off on 15 values (mark 10%); the changes are 37% off; 6 of 6 go the right way. This met our marks."], "members": [{"member": "n = 0 (Ga48N48)", "r²SCAN+rVV10": 134.2, "r²SCAN": 133.5, "PBEsol": 133.7, "LDA": 136.6}, {"member": "n = 1 (Ga45Be3N47)", "r²SCAN+rVV10": 133.2, "r²SCAN": 132.5, "PBEsol": 132.8, "LDA": 135.6}, {"member": "n = 2 (Ga42Be6N46)", "r²SCAN+rVV10": 129.2, "r²SCAN": 128.5, "PBEsol": 128.8, "LDA": 131.5}, {"member": "n = 3 (Ga39Be9N45)", "r²SCAN+rVV10": 125.6, "r²SCAN": 124.9, "PBEsol": 125.4, "LDA": 128.0}], "agreement": {"margin": 0.3, "all methods": {"on_each_member's_sign": {"agree": 4, "disagree": 0}, "on_each_pair's_order": {"agree": 6, "disagree": 0}}, "r²SCAN against r²SCAN+rVV10": {"on_each_member's_sign": {"agree": 4, "disagree": 0}, "on_each_pair's_order": {"agree": 6, "disagree": 0}, "mean_difference": -0.7, "mean_absolute_difference_as_percent_of_the_mean_size": 0.5, "mean_absolute_difference_in_changes_between_members_as_percent_of_their_mean_size": 0.0}, "PBEsol against r²SCAN+rVV10": {"on_each_member's_sign": {"agree": 4, "disagree": 0}, "on_each_pair's_order": {"agree": 6, "disagree": 0}, "mean_difference": -0.375, "mean_absolute_difference_as_percent_of_the_mean_size": 0.3, "mean_absolute_difference_in_changes_between_members_as_percent_of_their_mean_size": 3.0}, "LDA against r²SCAN+rVV10": {"on_each_member's_sign": {"agree": 4, "disagree": 0}, "on_each_pair's_order": {"agree": 6, "disagree": 0}, "mean_difference": 2.38, "mean_absolute_difference_as_percent_of_the_mean_size": 1.8, "mean_absolute_difference_in_changes_between_members_as_percent_of_their_mean_size": 1.0}}}]}